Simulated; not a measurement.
{"formula": "AuSnAs", "space_group": "C2", "property": "band gap", "method": {"name": "HSE06, without phonons or spin–orbit coupling, but for the values that name the coupling", "program": "dft"}, "notes": ["HSE06's band edges were sought on its k-mesh, at points where the ground state's bands lie at or near their edges, and where its own levels pointed to a narrower gap. So a place that symmetry doesn't fix is usually taken from those bands, and is only rough.", "The change that spin–orbit coupling makes to the gap is from HSE06 made self-consistent with it.", "In our tests on 16 gaps under 4 eV, HSE06 with the coupling was 0.2 eV narrower than measured on average, and it can be 1 eV narrower in an ionic crystal.", "Coordinates of k are in the reciprocal axes of the conventional cell."], "caution": "The crystal's structure or ground state is in some doubt; see the notes after the results.", "values": {"band_gap_eV": 0.2, "gap_type": "indirect", "valence_top_at": "near k = (0.34, 0, −0.39)", "conduction_bottom_at": "near k = (0.25, 0.62, −0.46)", "least_direct_gap_eV": 0.84, "least_direct_gap_at": "near k = (0.36, 0.43, −0.52)", "band_gap_with_spin_orbit_eV": 0.15, "least_direct_gap_with_spin_orbit_eV": 0.73}, "structure": {"cell": {"a": 7.598, "b": 6.555, "c": 6.638, "beta": 117.62}, "sites": [["Au", "4c", 0.2458, 0, 0.2641], ["Sn", "4c", 0.2072, 0.3724, 0.087], ["As", "4c", 0.1818, 0.142, 0.5786]], "relaxed_in": "r²SCAN+rVV10", "starting_structure": "a calculated one, made by putting other elements into a structure from the Materials Project or the Crystallography Open Database and relaxing it with the learned potential PET-OMat"}, "ground_state": {"method": "r²SCAN+rVV10", "program": "dft", "energy_above_hull_meV_per_atom": 24, "band_gap_eV": 0.0, "band_gap_with_spin_orbit_eV": 0.0, "magnetic_order": "none"}, "notes_on_the_results": {"notes": ["The remaining notes are on the crystal's structure and ground state.", "The crystal lies 24 meV per atom above another structure of this formula, one from our own calculations in space group P2_13.", "The ground state's bands, in r²SCAN+rVV10, touch or overlap only slightly, and that functional can close a real gap."], "on_the_method": {"known_error": "In our tests on 27 semiconductors to which it gave under 1 eV, HSE06 missed the measured gap by 0.2 eV on average."}}, "run_times": {"this_property": ["HSE06 single point with band energies, 3 runs (6 atoms, 96 k-points): from 34 s (bands at 11 k-points) to 42 s (bands at 14 k-points) on 16 vCPUs (AMD EPYC), summing to 1.9 min.", "HSE06+SOC single point with band energies, 3 runs (6 atoms, 96 k-points): from 5.2 min (bands at 3 k-points) to 5.9 min (bands at 15 k-points) on 16 vCPUs (AMD EPYC), summing to 17 min.", "Together these used 4.9 vCPU-hours."]}}